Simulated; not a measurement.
{"series": "In on C's site in different crystals, at a charge of +1, as a scatterer of heat", "what_changes": "the host, in order of its own conductivity", "about": "These values are gathered from the members' own records, and the series may have further members that aren't given here. A pair of members is compared in the methods that have both. The methods disagree on it if two put it in opposite orders, each by more than any stated margin, and it's otherwise too close to tell if one is within that margin. Signs are counted likewise. A percentage is null where the mean size is within the margin. Agreement between methods doesn't show that they're right.", "quantities": [{"quantity": "the thermal resistivity that 1e20 defects per cm³ add at 300 K, in m K/kW", "methods_and_checks": ["Each value is from VASP's force constants in that method, our T-matrix for one defect, and phono3py's Boltzmann equation, with our own sum over the three lowest branches. HSE06 and PBEsol take part of their force constants from r²SCAN, so the three aren't independent. Scattering by free carriers is left out, and for dopants that give them the measured added resistivity is typically four times r²SCAN's. For other impurities r²SCAN's is typically off by a factor of 1.6, either way. Both missed our pass mark of 1.5. Defects nearly always lower the conductivity, so the tally of signs says little here."], "members": [{"member": "4H-SiC", "note": "It's at 2b (0.3333, 0.6667, 0.4381).", "r²SCAN": 6.65, "HSE06": 6.32, "PBEsol": 6.81}, {"member": "3C-SiC", "note": "It's rough in r²SCAN, for a reason that its own record gives.", "r²SCAN": 6.34}, {"member": "diamond", "note": "It's rough in every method, for a reason that its own record gives.", "r²SCAN": 2.42, "HSE06": 2.21, "PBEsol": 2.4}], "agreement": {"all methods": {"on_each_member's_sign": {"agree": 2, "disagree": 0}, "on_each_pair's_order": {"agree": 1, "disagree": 0}}, "HSE06 against r²SCAN": {"on_each_member's_sign": {"agree": 2, "disagree": 0}, "on_each_pair's_order": {"agree": 1, "disagree": 0}, "mean_difference": -0.27, "mean_absolute_difference_as_percent_of_the_mean_size": 6.0, "mean_absolute_difference_in_changes_between_members_as_percent_of_their_mean_size": 2.8}, "PBEsol against r²SCAN": {"on_each_member's_sign": {"agree": 2, "disagree": 0}, "on_each_pair's_order": {"agree": 1, "disagree": 0}, "mean_difference": 0.07, "mean_absolute_difference_as_percent_of_the_mean_size": 2.0, "mean_absolute_difference_in_changes_between_members_as_percent_of_their_mean_size": 4.3}}}, {"quantity": "the fall in the conductivity, as a mean over directions, at 300 K with 1e20 defects per cm³, in per cent", "methods_and_checks": ["Each value is from VASP's force constants in that method, our T-matrix for one defect, and phono3py's Boltzmann equation, with our own sum over the three lowest branches. HSE06 and PBEsol take part of their force constants from r²SCAN, so the three aren't independent. Scattering by free carriers is left out, and for dopants that give them the measured added resistivity is typically four times r²SCAN's. For other impurities r²SCAN's is typically off by a factor of 1.6, either way. Both missed our pass mark of 1.5. Defects nearly always lower the conductivity, so the tally of signs says little here."], "members": [{"member": "4H-SiC", "note": "It's at 2b (0.3333, 0.6667, 0.4381).", "r²SCAN": 73.3, "HSE06": 74.1, "PBEsol": 73.8}, {"member": "3C-SiC", "note": "It's rough in r²SCAN, for a reason that its own record gives.", "r²SCAN": 75.2}, {"member": "diamond", "note": "It's rough in every method, for a reason that its own record gives.", "r²SCAN": 84.5, "HSE06": 84.8, "PBEsol": 84.2}], "agreement": {"margin": 1.0, "all methods": {"on_each_member's_sign": {"agree": 2, "disagree": 0}, "on_each_pair's_order": {"agree": 1, "disagree": 0}}, "HSE06 against r²SCAN": {"on_each_member's_sign": {"agree": 2, "disagree": 0}, "on_each_pair's_order": {"agree": 1, "disagree": 0}, "mean_difference": 0.55, "mean_absolute_difference_as_percent_of_the_mean_size": 0.7, "mean_absolute_difference_in_changes_between_members_as_percent_of_their_mean_size": 4.5}, "PBEsol against r²SCAN": {"on_each_member's_sign": {"agree": 2, "disagree": 0}, "on_each_pair's_order": {"agree": 1, "disagree": 0}, "mean_difference": 0.1, "mean_absolute_difference_as_percent_of_the_mean_size": 0.5, "mean_absolute_difference_in_changes_between_members_as_percent_of_their_mean_size": 7.1}}}, {"quantity": "the guest's mean stiffness against being moved alone, as a change in per cent from that of the atom that it replaces", "methods_and_checks": ["Each value is from VASP's force constants in that method, our T-matrix for one defect, and phono3py's Boltzmann equation, with our own sum over the three lowest branches. HSE06 and PBEsol take part of their force constants from r²SCAN, so the three aren't independent. Scattering by free carriers is left out, and for dopants that give them the measured added resistivity is typically four times r²SCAN's. For other impurities r²SCAN's is typically off by a factor of 1.6, either way. Both missed our pass mark of 1.5."], "members": [{"member": "4H-SiC", "note": "It's at 2b (0.3333, 0.6667, 0.4381).", "r²SCAN": -24.0, "HSE06": -27.0, "PBEsol": -29.0}, {"member": "3C-SiC", "note": "It's rough in r²SCAN, for a reason that its own record gives.", "r²SCAN": -27.0}, {"member": "diamond", "note": "It's rough in every method, for a reason that its own record gives.", "r²SCAN": -16.0, "HSE06": -19.0, "PBEsol": -16.0}], "agreement": {"margin": 2.0, "all methods": {"on_each_member's_sign": {"agree": 2, "disagree": 0}, "on_each_pair's_order": {"agree": 1, "disagree": 0}}, "HSE06 against r²SCAN": {"on_each_member's_sign": {"agree": 2, "disagree": 0}, "on_each_pair's_order": {"agree": 1, "disagree": 0}, "mean_difference": -3.0, "mean_absolute_difference_as_percent_of_the_mean_size": 15.0, "mean_absolute_difference_in_changes_between_members_as_percent_of_their_mean_size": 0.0}, "PBEsol against r²SCAN": {"on_each_member's_sign": {"agree": 2, "disagree": 0}, "on_each_pair's_order": {"agree": 1, "disagree": 0}, "mean_difference": -2.5, "mean_absolute_difference_as_percent_of_the_mean_size": 12.5, "mean_absolute_difference_in_changes_between_members_as_percent_of_their_mean_size": 62.5}}}]}